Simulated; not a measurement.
{"material": "amorphous Si₆₁Y₃₉ oxynitride with 29% N", "nominal_atomic_percent": {"N": 17.74, "O": 43.44, "Si": 23.68, "Y": 15.14}, "how_its_cells_were_made": "The learned potential PET-MAD-S 1.6 cooled 6 melts of about 99 atoms (starting temperature 3400 to 4300 K) at 76 to 96 K/ps, with its pressure corrected to DFT's, to 45% of their starting temperature, and then to 300 K in a few ps. VASP, in r²SCAN+rVV10 without spin, then relaxed each glass's atoms and volume at 0 K. Springs kept the hot anions from pairing. So fast a quench leaves more disorder than a real glass has, and the composition may really crystallise or unmix.", "cell": "Number 5 of 6. One cell's values scatter about the glass's.", "atoms_in_the_cell": {"N": 18, "O": 43, "Si": 23, "Y": 16}, "structure": {"method": "A learned potential's quench, last relaxed in r²SCAN+rVV10 by our DFT code.", "cubic_cell_side_angstrom": 10.885, "positions_angstrom": {"N": [[7.59, 10.13, 4.31], [3.15, 8.39, 1.4], [10.29, 9.94, 4.18], [2.63, 6.9, 6.62], [9.68, 6.2, 9.88], [6.98, 5.1, 6.56], [5.08, 6.49, 1.62], [1.71, 9.36, 5.21], [4.68, 8.21, 9.88], [10.45, 10.36, 7.84], [0.15, 3.95, 0.27], [6.35, 0.8, 2.14], [5.6, 0.54, 7.22], [1.6, 4.22, 5.94], [2.62, 2.65, 10.83], [1.23, 10.09, 2.3], [5.72, 5.54, 9.16], [8.24, 1.31, 8.58]], "O": [[8.91, 0.85, 5.98], [10.3, 4.56, 7.66], [3.09, 9.37, 7.45], [0.51, 0.83, 10.12], [3.4, 5.43, 4.47], [6.0, 8.89, 2.62], [2.91, 10.8, 0.1], [1.19, 9.08, 9.68], [8.51, 5.46, 4.32], [5.99, 3.01, 8.25], [5.97, 0.74, 9.79], [1.09, 6.49, 4.38], [0.26, 2.27, 7.41], [9.82, 7.42, 3.21], [10.0, 3.46, 5.24], [3.26, 6.27, 10.69], [7.5, 3.33, 2.89], [3.78, 10.77, 2.53], [4.37, 8.36, 5.28], [6.37, 6.82, 4.4], [8.05, 4.2, 9.12], [4.3, 2.43, 3.03], [7.87, 9.81, 7.49], [7.6, 6.84, 2.11], [8.28, 9.84, 1.65], [6.2, 3.45, 0.68], [5.88, 2.7, 5.53], [2.7, 0.92, 8.7], [10.74, 7.2, 7.53], [5.07, 0.39, 4.62], [3.37, 1.8, 6.01], [7.28, 7.59, 9.77], [5.83, 7.76, 7.47], [1.33, 1.02, 4.57], [9.06, 1.44, 3.57], [8.46, 7.47, 6.11], [1.06, 2.59, 2.37], [8.39, 2.04, 0.77], [1.14, 5.72, 9.38], [9.27, 5.11, 1.78], [0.59, 6.75, 1.08], [9.62, 9.68, 10.3], [2.55, 4.52, 1.76]], "Si": [[2.18, 1.19, 10.21], [2.93, 8.54, 6.02], [2.07, 5.73, 5.45], [2.75, 9.98, 1.57], [4.84, 0.94, 3.05], [6.98, 2.42, 1.67], [1.03, 10.4, 3.98], [9.03, 0.1, 4.47], [6.49, 1.46, 8.38], [5.84, 7.27, 9.03], [6.12, 7.27, 2.71], [1.59, 3.39, 1.04], [4.95, 1.47, 5.92], [7.09, 10.14, 2.74], [7.65, 6.22, 5.5], [0.12, 5.65, 10.87], [8.93, 0.18, 7.48], [6.71, 4.5, 8.19], [8.88, 6.18, 2.88], [10.65, 5.91, 8.48], [0.07, 10.21, 9.45], [0.15, 3.6, 6.44], [4.19, 7.47, 0.48]], "Y": [[7.89, 3.01, 4.99], [4.31, 10.36, 9.02], [2.51, 2.89, 4.16], [9.87, 2.87, 9.24], [6.21, 9.53, 5.92], [8.91, 8.18, 8.43], [2.38, 6.55, 2.49], [7.83, 0.12, 10.75], [10.34, 8.91, 1.66], [2.44, 7.5, 8.93], [9.82, 2.99, 2.3], [7.63, 5.57, 10.86], [4.27, 4.33, 0.2], [4.82, 6.23, 6.0], [10.6, 7.99, 5.27], [1.64, 0.51, 6.75]]}}, "density": {"method": "The volume that VASP's r²SCAN+rVV10 gave after the learned potential's quench.", "known_error": "It was 4% from the measured density (root mean square) in 45 oxide glasses and dense films.", "g_per_cm3": 3.87}, "thermal_conductivity": {"method": "Calculated by the harmonic theory of Allen and Feldman, in r²SCAN+rVV10 without spin, by our plane-wave PAW DFT code. That relaxed the cell's atoms again at its volume, to 0.003 eV/Å, and found its force constants by perturbation theory, at 500 eV and Γ. They were interpolated to 4×4×4 wavevectors, with the long-ranged forces of the Born charges. A mode's diffusivity sums its couplings to the others by the heat flux, and we gave that sum's delta function a Gaussian's standard deviation of 1.4 meV, which is four spacings of the lower half of the modes. The modes have Bose–Einstein statistics, and the structure is frozen at every temperature. Anharmonicity, the long free paths of sound waves, any electrons' heat and a film's interfaces are left out.", "known_error": "It usually reads low, and it failed its check on films. For about 55 bulk oxide glasses at room temperature, it gave a median 0.8 of the measured value, and 0.65 to 1.1 for eight in ten. About a quarter of those were measured as diffusivities, which we multiplied by our own heat capacities. For 19 oxide and nitride films the median was 0.8 too, but that range was 0.5 to 1.6, and it predicted the changes between one laboratory's films no better than assuming none. In–Zn and In–Ga–Zn oxides read 0.45 to 0.75, and no oxide of Hf or Zr could be checked. Other temperatures are nearly unchecked, and the cold values can be much lower still, as Si₃N₄'s was at 100 K.", "at_300_k_w_per_m_k": 0.785, "along_x_y_and_z_at_300_k_w_per_m_k": [0.812, 0.743, 0.801], "by_temperature_w_per_m_k": {"100 K": 0.399, "150 K": 0.55, "200 K": 0.654, "250 K": 0.729, "300 K": 0.785, "400 K": 0.86, "500 K": 0.906, "600 K": 0.935}}, "dielectric_response": {"method": "Perturbation theory in r²SCAN+rVV10 by our DFT code, on a shifted 2×2×2 mesh, with the ions' part from the harmonic modes at Γ. One soft mode can dominate that part in a cell.", "known_error": "These weren't themselves checked against measurements. In 356 oxide cells both constants were a median 2% above those of a method in VASP, whose static constant erred by about 25% against measured oxides. That one was 1.6 to 1.8 times too high for five of nine films with much La or Zr, and only 0.4 to 0.6 of the four highest measured constants, those of Nb₂O₅, SrTa₂O₆, LaLuO₃ and a bismuth borate.", "electronic_dielectric_constant": 3.51, "static_dielectric_constant": 11.7, "mean_born_charges_e": {"N": -2.38, "O": -2.07, "Si": 3.17, "Y": 3.69}}, "run_times": ["r²SCAN+rVV10 relaxation, perturbation theory with a field and Allen–Feldman sums in our DFT code (100 atoms): 268 s on 16 vCPUs (AMD EPYC)."]}